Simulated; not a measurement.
{"formula": "Na3PaF8", "space_group": "I4/mmm", "property": "dielectric response", "method": {"name": "r²SCAN perturbation theory, at 0 K", "program": "dft", "known_error": "In our tests against measurements, in r²SCAN, electronic permittivities under 5, in transition metals' compounds, were typically 10% off (4 crystals), and static ones under 20 were 4% off (85, mostly measured at room temperature), but no tested crystal had Pa or a heavier actinide."}, "notes": ["The indices and the reflectance, at normal incidence, hold well below the gap and above the vibrations, and the polarisability is by Clausius and Mossotti's relation. A single permittivity is a mean over directions, and the single index and the reflectance follow from the mean electronic permittivity. The principal indices are listed lowest first, and the birefringence is their spread.", "Tensors have x along a and y in the plane of a and b, and a Born tensor is that of the atom at its site's listed position, with a row for each direction of the field. An element's sites are numbered in the structure's order.", "The listed frequencies are harmonic, at Γ and transverse, with each degenerate set given once. Stability away from Γ wasn't calculated.", "The values leave out spin–orbit coupling.", "The remaining notes are on the crystal's structure and ground state.", "Few compounds of Pa have been made, so a missing competing phase is likelier than usual.", "Where empty 5f levels set the gap, that in r²SCAN can be far narrower than a hybrid functional's, and we haven't tested it against measurement.", "With spin–orbit coupling a gap in r²SCAN is usually too narrow, so it needn't be nearer the real one than the gap without."], "values": {"static_permittivity": 6.14, "electronic_permittivity": 2.19, "ionic_permittivity": 3.94, "refractive_index": 1.48, "principal_refractive_indices": [1.473, 1.484, 1.484], "birefringence": 0.011, "reflectance_below_the_gap": 0.038, "electronic_polarisability_Å3_per_formula_unit": 10.8, "static_permittivity_tensor": [[6.17, 0, 0], [0, 6.17, 0], [0, 0, 6.06]], "electronic_permittivity_tensor": [[2.2, 0, 0], [0, 2.2, 0], [0, 0, 2.17]], "born_charges_e": [{"site": "Na1", "mean": 1.11, "tensor": [[1.29, 0, 0], [0, 1.29, 0], [0, 0, 0.76]]}, {"site": "Na2", "mean": 1.13, "tensor": [[1.04, 0, 0], [0, 1.04, 0], [0, 0, 1.32]]}, {"site": "Pa", "mean": 5.23, "tensor": [[5.33, 0, 0], [0, 5.33, 0], [0, 0, 5.02]]}, {"site": "F", "mean": -1.08, "tensor": [[-1.09, -0.38, 0.42], [-0.38, -1.09, 0.42], [0.36, 0.36, -1.05]]}], "infrared_active_frequencies_cm-1": [144, 160, 190, 203, 237, 254, 299, 398, 431], "permittivity_that_each_adds": [0.01, 0.1, 0.99, 0.86, 0.88, 0.21, 0.07, 0.6, 0.21], "other_optical_frequencies_cm-1": [60, 63, 86, 117, 181, 183, 213, 250, 293, 325, 341, 344, 369, 394, 542], "highest_polar_longitudinal_frequency_cm-1": 516}, "structure": {"cell": {"a": 5.423, "c": 10.817}, "sites": [["Na", "2a", 0, 0, 0], ["Na", "4d", 0, 0.5, 0.25], ["Pa", "2b", 0, 0, 0.5], ["F", "16m", 0.2351, 0.2351, 0.3822]], "relaxed_in": "r²SCAN", "starting_structure": "a measured one from the Crystallography Open Database"}, "ground_state": {"method": "r²SCAN", "program": "dft", "energy_above_hull_meV_per_atom": 0, "magnetic_order": "none"}, "notes_on_the_results": {"notes": ["Of the 3.94 that the ions add to the mean permittivity, 0.99 comes from the vibration at 190 cm⁻¹ (kinetic energy 91% Na), 0.88 from that at 237 cm⁻¹ (73% F and 19% Pa) and 0.86 from that at 203 cm⁻¹ (84% Na and 15% F). The lowest vibration that adds 0.1 or more is at 160 cm⁻¹ (84% Na and 13% Pa), and adds 0.10. The polar vibrations' mean frequency, weighted by what each adds and taken over inverse squares, is 226 cm⁻¹.", "The lowest optical vibration's kinetic energy is 100% F, and the highest one's 100% F.", "The structure's symmetry forbids piezoelectricity."]}, "run_times": {"this_property": ["r²SCAN DFPT Γ-point phonons, permittivity and Born charges with their ground state (12 atoms, 75 k-points): 2.0 min on 16 vCPUs (Intel Xeon)."]}}